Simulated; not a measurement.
{"formula": "K3AgS2", "space_group": "R-3c", "property": "refractive index and optical absorption", "method": {"name": "r²SCAN+rVV10 by independent particles, moved to HSE06's gap, without excitons, local fields, phonons or spin–orbit coupling", "program": "dft", "known_error": "In our tests on 54 crystals with direct gaps over 1.2 eV, it missed the refractive index measured below the gap by 3% on average, while Abbe numbers were about a quarter too high, and absorption near the edge was often only half the measured."}, "notes": ["The onsets share the error of HSE06's gap. In our tests on 80 compounds of Cu or Ag, HSE06 missed the measured gap by 0.35 eV on average, and was usually too narrow.", "The remaining notes are on the crystal's structure and ground state.", "r²SCAN+rVV10 puts Cu's and Ag's filled d levels too high, so such a compound's gap is typically 0.6 to 1.1 eV too narrow, and can close."], "values": {"refractive_index_at_long_wavelengths": 1.88, "electronic_permittivity": 3.52, "refractive_index_at_589_nm": 1.95, "refractive_index_at_589_nm_by_polarisation": {"across c": 1.87, "along c": 2.11}, "birefringence_at_long_wavelengths": 0.209, "birefringence_at_589_nm": 0.245, "abbe_number": 16, "onset_of_direct_absorption_at_1_per_μm_eV": 4.0, "onset_above_band_gap_eV": 0.61, "onset_of_direct_absorption_at_10_per_μm_eV": 4.39, "direct_absorption_at_589_nm_per_μm": 0, "efficiency_of_an_ideal_solar_cell_0.5_μm_thick_by_direct_absorption_percent": 0.2}, "structure": {"cell": {"a": 8.486, "c": 17.916}, "sites": [["K", "18e", 0.2776, 0, 0.25], ["Ag", "6b", 0, 0, 0], ["S", "12c", 0, 0, 0.1304]], "relaxed_in": "r²SCAN+rVV10", "starting_structure": "a calculated one, made by putting other elements into a structure from the Materials Project or the Crystallography Open Database and relaxing it with the learned potential PET-OMat"}, "ground_state": {"method": "r²SCAN+rVV10", "program": "dft", "energy_above_hull_meV_per_atom": 0, "magnetic_order": "none"}, "notes_on_the_results": {"notes": ["Every transition is moved up by 0.69 eV, which makes the least direct gap 3.51 eV, as in HSE06. The band gap in HSE06 is 3.39 eV, and without phonons nothing is absorbed between the two.", "The transition across r²SCAN+rVV10's least direct gap, at Γ, is forbidden or nearly so: its Kane energy 2|p|²/m is under 0.01 eV. The first transition at that point whose mean Kane energy is 1 eV or more lies 0.51 eV higher.", "Direct absorption that is under 1 per μm, but can still matter in a thick piece, begins at the least direct gap of 3.51 eV.", "Some polarisation reaches 1 per μm at 3.98 eV, and at 4.12 eV all of them do, a spread of 0.15 eV. By axis, it is first reached at 3.98 eV across c and 4.12 eV along c.", "Up to 11 eV, the mean ε₂, smoothed by 0.1 eV, has peaks of 5.9 at 4.9 eV, 5.8 at 6.1 eV and 2.4 at 7.8 eV."]}, "run_times": {"this_property": ["HSE06 single point with band energies (12 atoms, 3×3×3 k-mesh, bands at 3 k-points): 17 s on 16 vCPUs (AMD EPYC).", "r²SCAN+rVV10 single point with independent-particle optics (12 atoms, 50 k-points, 124 bands, k·p interpolation between the k-points): 75 s on 4 vCPUs (Intel Xeon).", "r²SCAN+rVV10 single point with independent-particle optics (12 atoms, 50 k-points, 1 k-point for the optics, 28 empty bands): 13 s on 4 vCPUs (AMD EPYC).", "Together these used 10 vCPU-minutes."]}}